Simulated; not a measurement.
{"formula": "C44H28", "space_group": "P-1", "property": "orbital make-up of the electronic states", "method": {"name": "r²SCAN+rVV10, with Löwdin's projections of the states", "program": "our DFT code", "known_error": "In our tests on 61 crystals, our DFT code and VASP agreed within 0.05 eV on a centre and 1 point on a share nine times in ten, but another choice of orbitals often changes a share by 10 to 60% of itself, and typically moves a centre by 0.1 eV, or by 0.3 for an early metal's d and 0.7 for a metal's p."}, "notes": ["Our DFT code projects the states on free atoms' orbitals, made orthogonal by Löwdin's method, and our own script averages over energy, so counts and shares are approximate.", "A shell's centre is the mean energy of the middle 80% of its filled states, over all its element's atoms, and its marks are the means around their 10% and 90% points. Its count includes its share of the bonds, so a formally empty shell has one too.", "Energies are from the valence-band top, and states are counted down to −12 eV, or −17 for C 2p. A shell may have gaps between its marks, so its centre is a mean and needn't be a level. Weight in a distant band can pull a mark far out, and the centre too.", "The shares of the highest filled and the lowest empty state are means over any states that are degenerate with them. Those within 0.3 eV can differ, since a flatter band nearby can outweigh that state.", "The rest of the states lies in shells that aren't named, such as most elements' outer s, or in no orbital, as between the atoms."], "caution": "The crystal's structure or ground state is in some doubt; see the notes after the results.", "structure": {"cell": {"a": 7.447, "b": 8.944, "c": 10.816, "alpha": 79.21, "beta": 74.28, "gamma": 83.75}, "sites": [["C", "2i", 0.0195, 0.1315, 0.3701], ["C", "2i", 0.0342, 0.9501, 0.8163], ["C", "2i", 0.0646, 0.0348, 0.2777], ["C", "2i", 0.1241, 0.7558, 0.6329], ["C", "2i", 0.1408, 0.3458, 0.6994], ["C", "2i", 0.181, 0.8385, 0.8193], ["C", "2i", 0.2139, 0.5419, 0.0166], ["C", "2i", 0.2101, 0.2649, 0.801], ["C", "2i", 0.2228, 0.3205, 0.5727], ["C", "2i", 0.2219, 0.7395, 0.7278], ["C", "2i", 0.2315, 0.4228, 0.1163], ["C", "2i", 0.2846, 0.8202, 0.9193], ["C", "2i", 0.289, 0.6795, 0.0103], ["C", "2i", 0.3197, 0.4434, 0.2098], ["C", "2i", 0.3603, 0.1571, 0.7778], ["C", "2i", 0.3727, 0.2133, 0.5486], ["C", "2i", 0.3861, 0.9242, 0.9501], ["C", "2i", 0.3852, 0.6992, 0.1024], ["C", "2i", 0.3961, 0.5811, 0.2045], ["C", "2i", 0.4328, 0.076, 0.8886], ["C", "2i", 0.4412, 0.1316, 0.6507], ["C", "2i", 0.4547, 0.8519, 0.0624], ["H", "2i", 0.0029, 0.9748, 0.1118], ["H", "2i", 0.023, 0.4279, 0.7196], ["H", "2i", 0.0953, 0.119, 0.4443], ["H", "2i", 0.1453, 0.5278, 0.9434], ["H", "2i", 0.1605, 0.6799, 0.5612], ["H", "2i", 0.1461, 0.2834, 0.9002], ["H", "2i", 0.1765, 0.9465, 0.2786], ["H", "2i", 0.1765, 0.3136, 0.1223], ["H", "2i", 0.1695, 0.384, 0.4929], ["H", "2i", 0.3329, 0.6507, 0.7304], ["H", "2i", 0.3303, 0.3494, 0.2873], ["H", "2i", 0.4385, 0.193, 0.4502], ["H", "2i", 0.4644, 0.5934, 0.2783], ["H", "2i", 0.4415, 0.9516, 0.3686]], "relaxed_in": "r²SCAN+rVV10", "starting_structure": "a measured one from the Crystallography Open Database"}, "values": {"filled_shells": {"C 2p": {"electrons_per_atom": 3.1, "centre_eV": -5.71, "lower_mark_eV": -12.0, "upper_mark_eV": -1.6}, "H 1s": {"electrons_per_atom": 0.7, "centre_eV": -6.31, "lower_mark_eV": -10.2, "upper_mark_eV": -3.7}}, "shares_within_0.3_eV_of_the_valence_band_top_percent": {"C 2p": 98, "the rest": 2}, "shares_within_0.3_eV_of_the_conduction_band_bottom_percent": {"C 2p": 97, "the rest": 3}, "shares_of_the_highest_filled_state_percent": {"C 2p": 98, "the rest": 1}, "shares_of_the_lowest_empty_state_percent": {"C 2p": 97, "the rest": 3}}, "ground_state": {"method": "r²SCAN+rVV10", "program": "our DFT code", "energy_above_hull_meV_per_atom": 176, "magnetic_order": "none"}, "notes_on_the_results": {"notes": ["The remaining notes are on the crystal's structure and ground state.", "Its volume ends 5% smaller than in the measured structure from which it began. The calculation leaves out thermal and zero-point expansion.", "In our tests on crystals of molecules, so narrow a gap in r²SCAN+rVV10 was typically 25 to 40% narrower than HSE06's, which may itself be too narrow."]}, "run_times": {"this_property": ["Our DFT code, r²SCAN+rVV10 single point with density of states (72 atoms, 36 k-points, 336-point k-mesh for the density of states): 6.2 min on 16 vCPUs (Intel Xeon)."]}}